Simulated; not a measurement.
{"formula": "GdCuO3", "space_group": "Pnma", "property": "phonon spectrum", "method": {"name": "harmonic phonons by finite displacements in r²SCAN", "program": "The DFT code for the forces and phonopy 4.13 for the interpolation, with our own scripts for the force constants and sums", "known_error": "In our tests of r²SCAN on magnetic insulators, mostly with a U, the highest optical frequency at Γ, without any longitudinal shift, was typically 1% from the measured one and at worst 35% (17 crystals), and the entropy, which lacks the spins' part, up to 22% too low (4)."}, "notes": ["The force constants are from frozen waves at 8 distinct wavevectors, on a superlattice that is at least 10 Å across.", "The sums over the modes are given whether or not the crystal survives to each temperature, and leave out anharmonicity, thermal expansion and the spins' part.", "An instability between the calculated wavevectors could be missed, as could a weak one to a uniform strain.", "The Debye temperature is that of a Debye spectrum with the same mean frequency, and can lie far from the usual one, which rests on the sound waves.", "The dispersion's lines are in the reciprocal axes of the conventional cell, and run from Γ up to the wave that doubles the primitive cell. A point with * is interpolated, which is least sure for the lowest branches, and can make a real mode imaginary. Without the LO–TO splitting, its longitudinal modes may be too low at ζ = 0, and any interpolated point is less sure.", "Wavevectors q are in the reciprocal axes of the conventional cell.", "The remaining notes are on the crystal's structure and ground state.", "r²SCAN can choose the wrong magnetic order, or give one to a crystal that really has none."], "caution": "Some of these results are doubtful; see the notes after them.", "values": {"has_imaginary_modes": false, "highest_frequency_cm-1": 635, "optical_frequencies_at_gamma_cm-1": [77, 84, 109, 112, 113, 134, 151, 162, 164, 164, 168, 176, 178, 178, 180, 186, 201, 216, 226, 272, 281, 296, 299, 307, 311, 316, 322, 330, 332, 340, 348, 351, 351, 352, 381, 390, 395, 399, 423, 481, 486, 491, 497, 497, 507, 523, 524, 531, 570, 584, 585, 591, 601, 605, 607, 618, 625], "frequencies_at_zone_boundary_cm-1": {"q = (1/2, 0, 0)": [61, 61, 71, 71, 104, 104, 117, 117, 126, 126, 136, 136, 164, 164, 176, 176, 187, 187, 200, 200, 218, 218, 273, 273, 307, 307, 320, 320, 324, 324, 334, 334, 346, 346, 348, 348, 367, 367, 396, 396, 429, 429, 483, 483, 496, 496, 508, 508, 532, 532, 548, 548, 564, 564, 610, 610, 614, 614, 620, 620], "q = (1/2, 0, 1/2)": [65, 65, 103, 103, 107, 107, 115, 115, 120, 120, 146, 146, 154, 154, 164, 164, 182, 182, 191, 191, 225, 225, 279, 279, 281, 281, 290, 290, 306, 306, 331, 331, 363, 363, 375, 375, 381, 381, 405, 405, 411, 411, 470, 470, 482, 482, 523, 523, 528, 528, 547, 547, 587, 587, 599, 599, 618, 618, 622, 622], "q = (0, 1/2, 0)": [71, 71, 75, 75, 106, 106, 112, 112, 131, 131, 131, 131, 178, 178, 182, 182, 182, 182, 214, 214, 228, 228, 229, 229, 299, 299, 316, 316, 318, 318, 339, 339, 340, 340, 346, 346, 360, 360, 413, 413, 446, 446, 475, 475, 495, 495, 499, 499, 509, 509, 542, 542, 592, 592, 594, 594, 620, 620, 625, 625], "q = (1/2, 1/2, 0)": [77, 77, 77, 77, 93, 93, 93, 93, 146, 146, 146, 146, 174, 174, 174, 174, 196, 196, 196, 196, 229, 229, 229, 229, 310, 310, 310, 310, 334, 334, 334, 334, 343, 343, 343, 343, 392, 392, 392, 392, 455, 455, 455, 455, 499, 499, 499, 499, 537, 537, 537, 537, 579, 579, 579, 579, 629, 629, 629, 629], "q = (0, 0, 1/2)": [77, 77, 83, 83, 88, 88, 126, 126, 134, 134, 144, 144, 156, 156, 168, 168, 189, 189, 193, 193, 224, 224, 273, 273, 274, 274, 286, 286, 308, 308, 328, 328, 353, 353, 368, 368, 380, 380, 404, 404, 430, 430, 468, 468, 490, 490, 513, 513, 540, 540, 543, 543, 567, 567, 614, 614, 621, 621, 629, 629], "q = (1/2, 1/2, 1/2)": [81, 81, 81, 81, 100, 100, 100, 100, 135, 135, 135, 135, 174, 174, 174, 174, 201, 201, 201, 201, 230, 230, 230, 230, 284, 284, 284, 284, 317, 317, 317, 317, 367, 367, 367, 367, 399, 399, 399, 399, 445, 445, 445, 445, 500, 500, 500, 500, 525, 525, 525, 525, 605, 605, 605, 605, 619, 619, 619, 619], "q = (0, 1/2, 1/2)": [96, 96, 98, 98, 100, 100, 108, 108, 117, 117, 117, 117, 174, 174, 185, 185, 197, 197, 202, 202, 218, 218, 239, 239, 279, 279, 281, 281, 317, 317, 330, 330, 336, 336, 363, 363, 396, 396, 426, 426, 441, 441, 453, 453, 491, 491, 511, 511, 526, 526, 530, 530, 586, 586, 592, 592, 630, 630, 634, 634]}, "dispersion_cm-1": {"(ζ, 0, 0)": {"ζ = 0": [0, 0, 0, 77, 84, 109, 112, 113, 134, 151, 162, 164, 164, 168, 176, 178, 178, 180, 186, 201, 216, 226, 272, 281, 296, 299, 307, 311, 316, 322, 330, 332, 340, 348, 351, 351, 352, 381, 390, 395, 399, 423, 481, 486, 491, 497, 497, 507, 523, 524, 531, 570, 584, 585, 591, 601, 605, 607, 618, 625], "ζ = 1/4*": [34, 40, 50, 79, 79, 113, 113, 115, 131, 140, 152, 154, 163, 167, 168, 182, 184, 184, 187, 208, 214, 225, 272, 278, 300, 306, 310, 312, 320, 329, 331, 341, 342, 345, 347, 350, 351, 383, 392, 399, 400, 433, 484, 488, 492, 494, 500, 516, 518, 530, 535, 563, 569, 576, 605, 607, 607, 612, 618, 623], "ζ = 1/2": [61, 61, 71, 71, 104, 104, 117, 117, 126, 126, 136, 136, 164, 164, 176, 176, 187, 187, 200, 200, 218, 218, 273, 273, 307, 307, 320, 320, 324, 324, 334, 334, 346, 346, 348, 348, 367, 367, 396, 396, 429, 429, 483, 483, 496, 496, 508, 508, 532, 532, 548, 548, 564, 564, 610, 610, 614, 614, 620, 620]}, "(0, ζ, 0)": {"ζ = 0": [0, 0, 0, 77, 84, 109, 112, 113, 134, 151, 162, 164, 164, 168, 176, 178, 178, 180, 186, 201, 216, 226, 272, 281, 296, 299, 307, 311, 316, 322, 330, 332, 340, 348, 351, 351, 352, 381, 390, 395, 399, 423, 481, 486, 491, 497, 497, 507, 523, 524, 531, 570, 584, 585, 591, 601, 605, 607, 618, 625], "ζ = 1/4*": [36, 39, 73, 87, 91, 99, 103, 118, 123, 136, 146, 165, 174, 175, 175, 179, 182, 185, 196, 204, 215, 222, 258, 263, 297, 301, 308, 311, 321, 321, 324, 339, 340, 341, 343, 351, 365, 371, 394, 412, 422, 439, 474, 480, 494, 495, 497, 506, 514, 522, 527, 560, 587, 587, 598, 601, 611, 613, 621, 626], "ζ = 1/2": [71, 71, 75, 75, 106, 106, 112, 112, 131, 131, 131, 131, 178, 178, 182, 182, 182, 182, 214, 214, 228, 228, 229, 229, 299, 299, 316, 316, 318, 318, 339, 339, 340, 340, 346, 346, 360, 360, 413, 413, 446, 446, 475, 475, 495, 495, 499, 499, 509, 509, 542, 542, 592, 592, 594, 594, 620, 620, 625, 625]}, "(0, 0, ζ)": {"ζ = 0": [0, 0, 0, 77, 84, 109, 112, 113, 134, 151, 162, 164, 164, 168, 176, 178, 178, 180, 186, 201, 216, 226, 272, 281, 296, 299, 307, 311, 316, 322, 330, 332, 340, 348, 351, 351, 352, 381, 390, 395, 399, 423, 481, 486, 491, 497, 497, 507, 523, 524, 531, 570, 584, 585, 591, 601, 605, 607, 618, 625], "ζ = 1/4*": [40, 50, 86, 87, 94, 100, 105, 106, 126, 142, 153, 157, 161, 161, 172, 184, 186, 188, 190, 202, 213, 227, 270, 280, 285, 285, 288, 302, 303, 313, 333, 337, 345, 356, 357, 360, 361, 383, 396, 403, 407, 431, 467, 485, 487, 491, 498, 525, 528, 535, 538, 559, 569, 577, 608, 610, 610, 617, 620, 625], "ζ = 1/2": [77, 77, 83, 83, 88, 88, 126, 126, 134, 134, 144, 144, 156, 156, 168, 168, 189, 189, 193, 193, 224, 224, 273, 273, 274, 274, 286, 286, 308, 308, 328, 328, 353, 353, 368, 368, 380, 380, 404, 404, 430, 430, 468, 468, 490, 490, 513, 513, 540, 540, 543, 543, 567, 567, 614, 614, 621, 621, 629, 629]}}, "density_of_states": {"bin_width_cm-1": 40, "percent_of_modes": [0, 3, 10, 7, 11, 5, 3, 9, 9, 6, 5, 3, 7, 7, 5, 9]}, "mean_frequency_cm-1": 332, "mean_frequency_by_element_cm-1": {"Gd": 133, "Cu": 269, "O": 419}, "debye_temperature_of_the_mean_frequency_K": 637, "widest_gap_cm-1": 0, "zero_point_energy_meV_per_atom": 61.8, "vibrational_free_energy_meV_per_atom": {"50 K": 62, "100 K": 60, "200 K": 50, "298 K": 33, "600 K": -57, "1000 K": -233}, "vibrational_entropy_J_per_K_mol_atoms": {"50 K": 1.4, "100 K": 5.2, "200 K": 13.4, "298 K": 20.6, "600 K": 35.8, "1000 K": 48.1}, "isochoric_heat_capacity_J_per_K_mol_atoms": {"50 K": 3.1, "100 K": 8.2, "200 K": 15.8, "298 K": 19.7, "600 K": 23.4, "1000 K": 24.4}, "isochoric_specific_heat_at_298_K_J_per_g_K": 0.366, "mean_on_site_force_constant_N_per_m": {"Gd": 197, "Cu": 370, "O": 183}, "rms_displacement_along_one_axis_at_298_K_Å": {"Gd": 0.068, "Cu": 0.07, "O": 0.079}, "rms_displacement_along_one_axis_at_0_K_Å": {"Gd": 0.031, "Cu": 0.037, "O": 0.055}, "rms_displacement_by_axis_at_298_K_Å": {"Gd": {"a": 0.071, "b": 0.064, "c": 0.07}, "Cu": {"a": 0.083, "b": 0.06, "c": 0.064}, "O": {"a": 0.09, "b": 0.072, "c": 0.075}}}, "structure": {"cell": {"a": 6.292, "b": 7.027, "c": 5.253}, "sites": [["Gd", "4c", 0.1034, 0.25, 0.4747], ["Cu", "4a", 0, 0, 0], ["O", "4c", 0.4608, 0.25, 0.6132], ["O", "8d", 0.1554, 0.5476, 0.7113]], "relaxed_in": "r²SCAN", "starting_structure": "a calculated one from the Open Quantum Materials Database"}, "ground_state": {"method": "r²SCAN", "program": "dft", "energy_above_hull_meV_per_atom": 28, "magnetic_order": "antiferromagnetic", "kind_of_order_is_decided_in_this_method": false}, "notes_on_the_results": {"notes": ["No Born charges could be had, so the LO–TO splitting is left out near Γ, and the top of each band of modes may be too low. So may the highest frequency, and any gap between the bands may be too wide or not be real.", "The zone's boundary is listed only where a wave doubles the cell. The softest mode there has 60% of its kinetic energy on Gd, 26% on Cu and 13% on O, and moves the atoms mostly along c.", "The spectrum has no gap wider than 6 cm⁻¹.", "The forces are those of its calculated antiferromagnetic order at 0 K.", "The remaining notes are on the crystal's structure and ground state.", "Learned potentials relaxed some other structures of this formula and put them higher, and DFT didn't calculate them, so one may still be lower.", "The magnetic order is undecided, since the lowest states are too close to rank with confidence.", "In r²SCAN, a gap as narrow as this crystal's is often half the real one, or less."]}, "run_times": {"this_property": ["r²SCAN single point, 81 runs (spin-polarised): from 44 s (20 atoms, 256 k-points) to 4.7 min (40 atoms, 128 k-points) on 16 vCPUs, summing to 3.4 h.", "PBEsol single point, 2 runs (20 atoms, spin-polarised): 23 s (48 k-points) and 48 s (160 k-points) on 4 vCPUs (AMD EPYC).", "PBEsol single point (20 atoms, 192 k-points, spin-polarised): 19 s on 16 vCPUs (AMD EPYC).", "PBEsol relaxation (20 atoms, 72 k-points, spin-polarised, 7 steps): 22 s on 16 vCPUs (AMD EPYC).", "PBEsol single point with band energies, 3 runs (20 atoms, 160 k-points, spin-polarised): from 22 s (bands at 28 k-points) to 40 s (bands at 118 k-points) on 16 vCPUs (AMD EPYC), summing to 91 s.", "phonopy, phonon spectrum and thermal properties from given force constants (20 atoms): 3 s on 4 vCPUs (Intel Xeon).", "phonopy, phonon density of states from given force constants (20 atoms): 2 s on 4 vCPUs (Intel Xeon).", "phonopy, phonon dispersion from given force constants (20 atoms): 2 s on 4 vCPUs (Intel Xeon).", "Together these used 55 vCPU-hours."]}}